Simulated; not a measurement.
{"formula": "Eu5Pb3", "space_group": "I4/mcm", "property": "surface energy and work function", "of": {"face": "(1 1 0)", "termination": "half a plane of Eu2Pb2, with 2 Eu at 1.81 Å beneath it as cut"}, "method": {"name": "r²SCAN on a slab", "program": "dft", "known_error": "In our r²SCAN tests on four faces of Fe and Ni, work functions were 0.25 to 1.0 eV too low, and Fe's mean surface energy matched measurement; other magnets' are untested."}, "notes": ["The slab was started in the crystal's magnetic order, and no other was tried at the face.", "The surface stress is rough: in our test on one face of a metal, it went from 0.8 to 1.9 N/m with the mesh and the thickness.", "The moments are sizes, for each element's outermost atoms, however deep those lie. Each is within a sphere whose radius is about 0.4 of its atom's shortest bond, so a change in that bond at the face changes the value by that alone.", "The cut leaves half of one plane on each side, and a face that ends in a whole plane can have very different values.", "The cut breaks 16.9 Eu–Eu (3.61 to 4.14 Å) and 16.9 Eu–Pb (3.32 to 3.73 Å) bonds per nm², for the two new faces together.", "The slab is bare and stoichiometric. A learned potential (PET-OMat) chose its cut and starting positions, from which r²SCAN relaxed it. A reconstruction may have been missed, and no other thickness was tried.", "The values leave out spin–orbit coupling.", "The remaining notes are on the crystal's structure and ground state.", "r²SCAN puts Eu's filled 4f levels too high, which narrows the gap of a compound of divalent Eu or closes it, and its volume can be 5% too small.", "r²SCAN can choose the wrong magnetic order in a metal."], "caution": "The crystal's structure or ground state is in some doubt; see the notes after the results.", "structure": {"cell": {"a": 12.92, "c": 6.461}, "sites": [["Eu", "4b", 0, 0.5, 0.25], ["Eu", "16k", 0.0848, 0.2175, 0], ["Pb", "4a", 0, 0, 0.25], ["Pb", "8h", 0.1585, 0.6585, 0]], "relaxed_in": "r²SCAN", "starting_structure": "a measured one from the Crystallography Open Database", "slab": {"atoms": 64, "thickness_A": 18.3, "surface_cell": {"a": 6.46, "b": 18.27, "gamma": 90.0}}}, "values": {"surface_energy_J_per_m2": 0.79, "work_function_eV": 3.51, "tensile_surface_stress_averaged_over_directions_N_per_m": 0.1, "outer_atoms_move_out_from_slab_middle_A": {"Eu": 0.03, "Pb": -0.28}, "moment_within_spheres_of_topmost_atoms_μB": {"Eu": 7.01}, "their_moment_within_spheres_in_the_crystal_μB": {"Eu": 6.96}}, "ground_state": {"method": "r²SCAN", "program": "dft", "energy_above_hull_meV_per_atom": 0, "magnetic_order": "antiferromagnetic"}, "notes_on_the_results": {"notes": ["Another cut of this face gives 0.84 J/m², as the mean of its two sides.", "The remaining notes are on the crystal's structure and ground state.", "Learned potentials relaxed some other structures of this formula and put them higher, and DFT didn't calculate them, so one may still be lower.", "Spin–orbit coupling takes the ground state's density of states at the Fermi level from 1.47 to 2.06 per eV per atom. So large a change may come from a sharp peak, and is then unreliable."]}, "run_times": {"this_property": ["The learned potential PET-OMat, first guess at the structure, which DFT may not use (32 atoms): 8 s on 4 vCPUs (AMD EPYC).", "The learned potential PET-OMat, screening and relaxations of candidate slabs, 3 runs (at most 96 atoms): from 57 s (1 face) to 4.4 min (9 faces) on 16 vCPUs (AMD EPYC), summing to 6.5 min.", "r²SCAN relaxation in a fixed cell, 2 runs (96 atoms, 6 k-points, spin-polarised, cell with vacuum): 7.3 min (6 steps) and 8.1 min (7 steps) on 32 vCPUs (Intel Xeon).", "r²SCAN relaxation in a fixed cell, 3 runs (spin-polarised, cell with vacuum): from 3.8 min (32 atoms, 18 k-points, 5 steps) to 12 min (64 atoms, 12 k-points, 5 steps) on 16 vCPUs, summing to 21 min.", "r²SCAN single point, 8 runs (spin-polarised): from 94 s (32 atoms, 216 k-points) to 13 min (96 atoms, 12 k-points, cell with vacuum) on 16 vCPUs, summing to 49 min.", "Together these used 29 vCPU-hours.", "These runs were for 5 cuts of its faces together."]}}